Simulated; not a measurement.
{"formula": "Sn5W8O22", "space_group": "P6_3/m", "property": "point defect", "of": {"defect": "interstitial H"}, "method": {"name": "DD-RSH-CAM supercell at one k-point, with the atoms held where r²SCAN left them after a search in PBEsol, and corrected for its size", "program": "VASP 6.6.1, with our DFT code for the band gap and the permittivities, and pydefect 0.10.1 for the correction", "known_error": "Hydrogen's levels were 0.13 eV from measured ones on average in eight semiconductors."}, "notes": ["Charges from +1 to −1 were calculated, in a supercell of 210 atoms whose images lie 13.4 Å apart. There, at one mean-value k-point, away from Γ, VASP relaxed twelve defect structures with PBEsol, and then, with r²SCAN, the best at each charge that the defect held. A relaxation stops, often at its first step in the second functional, once it is predicted to gain under 4 meV more in the first or 8 meV in the second, and that gain is counted. One that runs out of steps may have up to 50 meV left. The size correction (after Kumagai and Oba) uses a static permittivity of 16 to 25 by axis.", "Only its likeliest places were calculated, so a lower one may have been missed. Only the nearest neighbours are listed, so longer bonds may be left out.", "The remaining notes are on the crystal's structure and ground state.", "The gap in r²SCAN is typically 20 to 30% too narrow, by our tests."], "caution": "Some of these results are doubtful; see the notes after them.", "structure": {"cell": {"a": 7.735, "c": 18.634}, "sites": [["Sn", "4f", "1/3", "2/3", 0.0681], ["Sn", "6h", 0.1153, 0.3109, 0.25], ["W", "4f", "1/3", "2/3", 0.6702], ["W", "12i", 0.0561, 0.2225, 0.5599], ["O", "2a", 0, 0, 0.25], ["O", "6h", 0.4656, 0.1657, 0.25], ["O", "12i", 0.0563, 0.2334, 0.1224], ["O", "12i", 0.1219, 0.465, 0.6246], ["O", "12i", 0.1336, 0.72, 0.0029]], "relaxed_in": "r²SCAN", "starting_structure": "a calculated one from the Open Quantum Materials Database"}, "values": {"host_band_gap_eV": 2.67, "stable_charges": [1, 0], "transition_levels": [{"charges": "+1/0", "above_valence_band_eV": null, "below_conduction_band_eV": null}]}, "ground_state": {"method": "r²SCAN", "program": "our DFT code", "energy_above_hull_meV_per_atom": 6, "magnetic_order": "none"}, "notes_on_the_results": {"notes": ["VASP then ran DD-RSH-CAM on three of the defect's structures and on the perfect cell, with the atoms held. Those are the states that were stable in r²SCAN or might become so, and the hybrid hasn't tested any other charge. The valence-band top is the perfect cell's highest level, moved by r²SCAN's step from its k-point to the true top, and the gap of 2.7 eV is DD-RSH-CAM's by our DFT code. These values leave out spin–orbit coupling, which narrows the ground state's gap by 0.07 eV. DD-RSH-CAM's share of exact exchange falls from 100% at short range to 15% at long range, which is the inverse of the crystal's electronic permittivity, and is half way between at 0.4 Å. Where a band edge is made of d levels whose shell isn't full, DD-RSH-CAM's gap can be far too wide: by 1 to 3 eV in the monoxides from MnO to NiO (Liu et al., 2020, J. Phys.: Condens. Matter 32, 015502). In our tests it is 0.7 eV too wide in TiO₂, whose shell is empty, and in LiCoO₂, whose cobalt has no moment, it is 6.5 eV where HSE06 gives 4.2.", "A carrier is widely spread in the hybrid. In so small a cell its exchange with itself and the size correction then make its level too deep, so that isn't settled.", "As the Fermi level rises through the gap, the defect's charge goes from +1 to 0. (+1/0) isn't settled, and came out 2.08 eV above the valence-band top and 0.59 eV below the conduction-band bottom. No negative state was found to be stable in the gap.", "Counting from the valence-band top, the study from r²SCAN's energies, in HSE06's gap of 2.4 eV, has (+1/0) not settled.", "At a charge of +1, it has 1 O at 0.99 Å. At a charge of 0, with one unpaired electron and 42% of the atoms' spin on three W, it has 1 O at 1.00 Å.", "At a charge of 0 a carrier has a wide orbital, which in so small a cell gains up to 0.19 eV too much by exchange with itself, so it may be bound that much less. At a charge of 0 the structure wasn't relaxed in the hybrid, and may spread the electron too far in so polar a crystal, so its level may be deeper."]}, "run_times": {"this_property": ["Our DFT code, r²SCAN DFPT permittivity and Born charges with their ground state (70 atoms, 32 k-points, further k-points of its own for the field's response): 10 s on one H100 GPU.", "Our DFT code, RPA@r²SCAN dielectric matrix at one q-point with its ground state (70 atoms, 1 k-point, 4,027 empty bands, 100 eV screening cutoff): 7.7 min on 16 vCPUs (AMD EPYC).", "Our DFT code, DD-RSH-CAM single point (70 atoms, 9 k-points): 3.6 min on 32 vCPUs (AMD EPYC).", "Our DFT code, DD-RSH-CAM's screened stand-in single point with band energies (70 atoms, 9 k-points, bands at 1 k-point): 4.7 min on 32 vCPUs (AMD EPYC).", "Our DFT code, HSE06 single point with band energies (70 atoms, 9 k-points, bands at 1 k-point): 3.8 min on 32 vCPUs (AMD EPYC).", "Our DFT code, r²SCAN single point with band energies (70 atoms, 32 k-points, bands at 4 k-points): 19 s on 16 vCPUs (AMD EPYC).", "Our DFT code, r²SCAN DFPT Γ-point phonons, permittivity and Born charges with their ground state (70 atoms, 32 k-points, further k-points of its own for the field's response): 17 min on 16 vCPUs (AMD EPYC).", "pydefect, finite-size charge corrections, 31 runs: 2 to 14 s each on 4 vCPUs (AMD EPYC), summing to 3.2 min.", "Its runs, timed or not, include those on the perfect crystal, and the semilocal search for the defect's structures."]}}